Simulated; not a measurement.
{"material": "amorphous In₅₄Sn₃₇Ga₉ oxide", "family": "amorphous oxide semiconductors", "design": {"base": "In", "second": "Sn", "second_percent": 37, "third": "Ga", "third_percent": 9, "fourth": null, "fourth_percent": 0}, "nominal_atomic_percent": {"Ga": 3.35, "In": 20.11, "O": 62.76, "Sn": 13.78}, "method": "One cell of this glass, which learned potentials quenched from the melt and DFT then relaxed. One cell's values scatter about the glass's. Springs kept the hot anions from pairing. So fast a quench leaves more disorder than a real glass has, and the composition may really crystallise or unmix. VASP then calculated the cells in r²SCAN+rVV10 at one k-point, without spin. A cell counts as relaxed if no force is over 0.15 eV/Å. A learned potential proposes how the ions follow a strain or a field, and directions in which it slides are pinned. That can leave one cell's modulus a fifth too high. The moduli are Voigt's averages, an upper bound. Neighbours are counted within 1.32 times the cation's usual distance to its three nearest anions, and their means are over the cations. The mean bond length averages each kind of bond's median. The formation energy is from the elements' crystals and molecules, whose runs had their own cutoff and k-meshes, with no correction. The electrons' responses are plain r²SCAN's. ε∞ is from our DFT code, by perturbation theory on a 3×3×3 mesh, with the cells as VASP had relaxed them. The ions' part of κ is VASP's, with Born charges from a finite field at one k-point. The spectrum is VASP's, of independent electrons on a 3×3×3 mesh, with the empty bands raised by HSE06's shift. Tauc's line is fitted where α is 30,000 to 200,000 per cm, and no gap is given where it ends well below the cells' lowest transitions. The index is at 633 nm, from our DFT code's ε∞, with that spectrum's dispersion.", "check_against_measurements": {"summary": "Against measurements on dense films and bulk glasses of oxides and oxynitrides, this method's mean error, and its root-mean-square error in a change, were: density 1% low and 5% (45 cases); Young's modulus 18% low and 21% (29 cases); index 1% high and 3% (34 cases); dielectric constant κ 3% low and 37% (76 cases); Tauc gap 13% low and 23% (31 cases, and 1 with no value). Over amorphous materials of all sorts, they were 1% high and 2% for 50 bond lengths, and 1% high and 13% for 53 coordination numbers. No formation energy or thermal conductivity was compared. Those cases had ε∞ from VASP's finite field at one k-point, so the index and κ with our DFT code's ε∞ haven't been compared with measurements.", "properties": {"density": {"bar": "met", "least_change_taken_as_resolved": "12%"}, "Young's modulus": {"bar": "missed, with an error in a change of 21% (23% among films), against a bar of 11% and 64% for predicting no change", "least_change_taken_as_resolved": "26%"}, "refractive index": {"bar": "missed, with an error in a change of 4.1% among films, against a bar of 3.5% and 19% for predicting no change", "least_change_taken_as_resolved": "7%"}, "dielectric constant κ": {"bar": "missed, with an error in a change of 37% (45% among films), against a bar of 15% and 90% for predicting no change", "least_change_taken_as_resolved": "57%"}, "mean bond length": {"bar": "missed, with an error in a change of 2.7% among films, against a bar of 2% and 22% for predicting no change", "least_change_taken_as_resolved": "4%"}, "mean coordination number": {"bar": "missed, with an error in a change of 13% (15% among films), against a bar of 10% and 69% for predicting no change", "least_change_taken_as_resolved": "17%"}}}, "atoms_in_the_cell": {"Ga": 3, "In": 21, "O": 64, "Sn": 14}, "density_g_per_cm3": 6.54, "youngs_modulus_gpa": 101.698, "mean_coordination": 5.579, "mean_bond_length_angstrom": 2.1, "formation_energy_ev_per_atom": -1.769, "static_dielectric_constant": 17.95, "refractive_index": 2.145, "bulk_modulus_gpa": 90.147, "shear_modulus_gpa": 38.758, "electronic_dielectric_constant": 4.329, "hse06_gap_between_levels_at_gamma_ev": 2.099, "failures": [], "structure_from_the_learned_potential": {"cubic_cell_side_angstrom": 11.063, "positions_angstrom": {"Ga": [[1.103, 5.518, 4.304], [0.385, 5.554, 1.421], [3.612, 1.161, 6.626]], "In": [[3.861, 7.309, 8.176], [2.148, 0.575, 3.946], [7.654, 1.482, 1.495], [5.681, 4.081, 2.117], [7.232, 9.792, 10.768], [1.289, 8.329, 2.657], [6.91, 10.151, 3.988], [7.009, 7.053, 2.253], [8.74, 4.348, 7.138], [9.794, 1.304, 9.697], [1.472, 8.296, 6.411], [3.516, 6.325, 0.858], [9.797, 9.921, 1.839], [3.828, 5.329, 5.187], [5.165, 1.012, 9.709], [4.022, 8.724, 4.644], [6.351, 6.864, 9.822], [9.528, 8.852, 8.083], [1.435, 3.435, 7.069], [9.45, 1.354, 4.59], [1.143, 8.996, 9.897]], "O": [[0.11, 8.582, 0.788], [10.518, 7.877, 6.472], [1.621, 6.213, 2.643], [8.174, 6.303, 6.128], [4.332, 6.299, 9.965], [10.349, 5.83, 4.484], [0.457, 0.018, 10.054], [6.516, 3.299, 6.471], [0.166, 2.082, 8.0], [5.661, 8.482, 0.176], [8.617, 2.946, 8.819], [9.818, 6.276, 1.757], [0.501, 1.806, 3.781], [2.225, 6.827, 5.082], [8.253, 8.517, 1.292], [3.439, 8.743, 6.709], [8.708, 0.1, 0.278], [5.891, 7.869, 8.007], [8.164, 8.207, 9.666], [0.804, 9.642, 7.868], [3.656, 2.949, 7.081], [9.174, 3.374, 5.293], [4.894, 0.425, 7.656], [7.157, 0.773, 5.455], [5.267, 9.439, 2.981], [2.121, 9.528, 4.259], [1.459, 5.83, 11.046], [7.98, 9.095, 6.694], [7.602, 5.996, 0.202], [5.784, 9.509, 5.662], [6.932, 3.214, 0.545], [6.91, 11.031, 9.063], [8.452, 0.004, 3.043], [10.47, 8.679, 3.524], [4.433, 5.557, 7.153], [3.146, 1.408, 10.064], [5.714, 0.15, 0.521], [1.486, 2.491, 0.619], [3.761, 4.196, 1.017], [1.954, 4.179, 5.19], [1.821, 7.238, 8.495], [5.232, 6.131, 2.029], [5.168, 6.967, 4.879], [0.279, 0.275, 1.686], [2.925, 9.847, 10.662], [7.019, 5.012, 8.721], [10.619, 7.622, 9.477], [4.815, 3.922, 4.102], [7.481, 5.129, 3.093], [9.677, 2.665, 0.259], [9.449, 10.955, 8.18], [1.883, 0.862, 6.168], [4.212, 1.038, 4.859], [0.024, 4.155, 2.582], [9.089, 2.502, 2.803], [7.649, 8.067, 4.126], [9.91, 5.321, 10.237], [10.301, 10.881, 5.528], [4.963, 3.143, 9.638], [1.999, 4.23, 8.996], [10.867, 4.924, 7.478], [3.038, 0.135, 1.964], [6.28, 2.111, 2.943], [3.153, 8.182, 1.756]], "Sn": [[4.34, 9.723, 1.182], [1.881, 0.473, 0.305], [9.368, 7.22, 0.039], [9.23, 4.427, 3.527], [2.996, 3.369, 10.484], [9.46, 7.59, 4.873], [0.573, 5.741, 9.154], [6.607, 7.573, 6.145], [5.786, 2.326, 4.841], [5.331, 3.99, 7.908], [10.961, 2.273, 1.87], [0.172, 0.31, 7.175], [6.704, 10.662, 7.125], [8.247, 4.129, 10.403]]}}, "structure_relaxed_by_dft": {"cubic_cell_side_angstrom": 11.044, "positions_angstrom": {"Ga": [[1.09, 5.473, 4.224], [0.394, 5.511, 1.378], [3.594, 1.176, 6.637]], "In": [[3.851, 7.326, 8.177], [2.151, 0.596, 3.943], [7.62, 1.459, 1.515], [5.66, 4.068, 2.12], [7.231, 9.783, 10.748], [1.292, 8.312, 2.67], [6.917, 10.144, 4.008], [6.966, 7.068, 2.288], [8.697, 4.306, 7.126], [9.773, 1.306, 9.687], [1.486, 8.281, 6.373], [3.483, 6.318, 0.881], [9.792, 9.899, 1.847], [3.808, 5.333, 5.176], [5.18, 1.049, 9.707], [4.019, 8.695, 4.574], [6.321, 6.844, 9.833], [9.445, 8.783, 8.082], [1.39, 3.371, 7.017], [9.445, 1.354, 4.595], [1.135, 9.002, 9.862]], "O": [[0.12, 8.554, 0.79], [10.508, 7.909, 6.484], [1.654, 6.194, 2.566], [8.158, 6.295, 6.149], [4.295, 6.287, 9.955], [10.324, 5.84, 4.469], [0.467, 0.033, 10.049], [6.537, 3.315, 6.465], [0.076, 2.071, 7.982], [5.643, 8.485, 0.152], [8.548, 2.911, 8.816], [9.806, 6.221, 1.737], [0.489, 1.801, 3.788], [2.2, 6.834, 4.987], [8.24, 8.502, 1.296], [3.47, 8.674, 6.645], [8.708, 0.111, 0.287], [5.888, 7.91, 8.019], [8.131, 8.169, 9.665], [1.002, 9.68, 7.843], [3.701, 2.983, 7.038], [9.162, 3.368, 5.278], [4.834, 0.385, 7.687], [7.125, 0.77, 5.496], [5.316, 9.41, 2.949], [2.116, 9.544, 4.265], [1.472, 5.764, 10.976], [7.945, 9.072, 6.666], [7.589, 5.973, 0.223], [5.748, 9.48, 5.639], [6.916, 3.192, 0.555], [6.917, 11.027, 9.043], [8.463, 0.006, 3.061], [10.453, 8.646, 3.522], [4.511, 5.616, 7.11], [3.158, 1.419, 10.066], [5.73, 0.171, 0.531], [1.486, 2.503, 0.632], [3.746, 4.176, 1.026], [1.95, 4.181, 5.183], [1.803, 7.183, 8.411], [5.218, 6.117, 1.997], [5.177, 6.937, 4.806], [0.295, 0.274, 1.694], [2.92, 9.821, 10.664], [7.007, 5.025, 8.716], [10.61, 7.618, 9.458], [4.795, 3.912, 4.1], [7.453, 5.127, 3.094], [9.697, 2.703, 0.25], [9.481, 10.855, 8.227], [1.839, 1.006, 6.181], [4.194, 1.014, 4.864], [0.059, 4.157, 2.627], [9.071, 2.508, 2.785], [7.642, 8.061, 4.123], [9.884, 5.317, 10.18], [10.279, 10.845, 5.533], [4.949, 3.169, 9.622], [1.965, 4.172, 8.936], [10.813, 4.885, 7.435], [3.065, 0.164, 1.97], [6.274, 2.096, 2.967], [3.178, 8.187, 1.813]], "Sn": [[4.347, 9.723, 1.181], [1.893, 0.483, 0.316], [9.348, 7.197, 0.045], [9.205, 4.429, 3.522], [2.972, 3.389, 10.459], [9.437, 7.59, 4.896], [0.561, 5.713, 9.09], [6.557, 7.528, 6.145], [5.76, 2.322, 4.856], [5.335, 4.015, 7.892], [10.945, 2.276, 1.877], [0.17, 0.28, 7.186], [6.628, 10.6, 7.122], [8.23, 4.118, 10.398]]}}, "run_times": ["r²SCAN response to a field in our DFT code, 4 runs (102 atoms): 34 to 37 s each on one H100."]}